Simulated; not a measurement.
{"formula": "La2MgPtO6", "space_group": "R-3", "property": "Seebeck coefficient against doping and temperature", "of": {"carriers": "electrons"}, "method": {"name": "Boltzmann equation at a constant relaxation time, on r²SCAN's bands with spin–orbit coupling", "program": "The DFT code and BoltzTraP2 26.3.1", "known_error": "In our only tests with gaps over 1 eV in r²SCAN, on three oxides and TiCoSb, whose gaps reach 2.2 eV, it fell short of all 14 measured coefficients, typically by a third."}, "notes": ["BoltzTraP2 interpolated the bands from 128 k-points that symmetry leaves distinct, and misses further points near the edges by about 1 meV.", "Each mass is that of one parabolic band with as many electrons and the same conductivity or Seebeck coefficient.", "The values without an axis are for grains of all orientations side by side.", "While one sign of carrier conducts, the coefficient depends on how the relaxation time changes with energy, and not on its length. The second set of values has scattering in proportion to the density of states, which in doped crystals missed measurements by more, nearly always falling short, and sometimes had the wrong sign.", "Doping only moves the Fermi level in the static crystal's bands, which is crude at 10²¹ per cm³. Phonon drag and polarons are left out, and whether the crystal can be so doped or so heated isn't calculated.", "The remaining notes are on the crystal's structure and ground state.", "In our tests on compounds of Rh, Ir, Pd, Pt or Au with oxygen or a halogen, the gap in r²SCAN was typically 30 to 50% narrower than HSE06's, which may itself be too wide."], "caution": "Some of these results are doubtful; see the notes after them.", "values": {"net_doping_per_cm3": [1e+18, 1e+19, 1e+20, 1e+21], "seebeck_coefficient_microvolt_per_K": {"300 K": [-664, -466, -271, -104], "600 K": [-748, -550, -352, -163], "900 K": [-788, -590, -392, -196]}, "seebeck_coefficient_with_scattering_by_density_of_states_microvolt_per_K": {"300 K": [-607, -410, -218, -59], "600 K": [-693, -495, -298, -114], "900 K": [-741, -543, -345, -153]}, "seebeck_coefficient_by_axis_microvolt_per_K": {"a": {"300 K": [-664, -466, -271, -104], "600 K": [-748, -549, -352, -162], "900 K": [-786, -588, -390, -194]}, "c": {"300 K": [-664, -466, -272, -104], "600 K": [-749, -550, -353, -164], "900 K": [-791, -592, -394, -200]}}, "conductivity_over_relaxation_time_1e18_per_ohm_m_s": {"300 K": [0.015, 0.14, 1.4, 13], "600 K": [0.012, 0.12, 1.2, 11], "900 K": [0.0098, 0.098, 0.97, 8.9]}, "conductivity_over_relaxation_time_by_axis_1e18_per_ohm_m_s": {"a": {"300 K": [0.014, 0.13, 1.3, 12], "600 K": [0.011, 0.11, 1.1, 10], "900 K": [0.009, 0.09, 0.89, 8.2]}, "c": {"300 K": [0.016, 0.16, 1.6, 15], "600 K": [0.014, 0.14, 1.4, 12], "900 K": [0.011, 0.11, 1.1, 10]}}, "fermi_level_above_the_conduction_band_bottom_eV": {"300 K": [-0.13, -0.07, -0.01, 0.08], "600 K": [-0.33, -0.21, -0.09, 0.05], "900 K": [-0.55, -0.37, -0.19, 0.01]}, "conductivity_mass_in_electron_masses": {"300 K": [1.9, 1.9, 2.0, 2.2], "600 K": [2.3, 2.3, 2.4, 2.6], "900 K": [2.9, 2.9, 2.9, 3.2]}, "seebeck_mass_in_electron_masses": {"300 K": [3.7, 3.7, 3.8, 3.8], "600 K": [3.6, 3.6, 3.6, 3.5], "900 K": [3.3, 3.3, 3.3, 3.1]}, "highest_power_factor_over_relaxation_time_1e10_W_per_m_K2_s": {"300 K": 15, "600 K": 29, "900 K": 34}, "doping_at_that_power_factor_per_cm3": {"300 K": 5e+20, "600 K": 9e+20, "900 K": 1e+21}, "seebeck_coefficient_at_that_power_factor_microvolt_per_K": {"300 K": -145, "600 K": -172, "900 K": -196}, "gap_of_these_bands_eV": 2.66}, "structure": {"cell": {"a": 5.666, "c": 13.361}, "sites": [["La", "6c", 0, 0, 0.2508], ["Mg", "3a", 0, 0, 0], ["Pt", "3b", 0, 0, 0.5], ["O", "18f", 0.0028, 0.4247, 0.2496]], "relaxed_in": "r²SCAN", "starting_structure": "a calculated one from the Alexandria database"}, "ground_state": {"method": "r²SCAN", "program": "dft", "energy_above_hull_meV_per_atom": 8, "magnetic_order": "none"}, "notes_on_the_results": {"notes": ["The bands have a gap of 2.66 eV, against a gap of 2.69 eV without spin–orbit coupling. r²SCAN puts empty f bands too low and filled ones too high, so these results would be unreliable if the narrow f bands of La lay near a band edge, which this calculation doesn't tell.", "Within 0.3 eV of their bottom, the conduction bands have minima at the zone-boundary point k = (0, 0.5, 1) (3 valleys). Here k is in the reciprocal axes of the conventional cell. Valleys with a barrier of under 15 meV between them count as one.", "The highest power factor is sought among the dopings of 10¹⁷ to 10²¹ per cm³ that give the coefficient the carriers' own sign, and leave the Fermi level within 0.5 eV of the gap. At 900 K it is still rising at one of those limits.", "The remaining notes are on the crystal's structure and ground state.", "The crystal lies 8 meV per atom above another structure of this formula, one built by analogy with a form of Pr₂MgPtO₆, in space group P2_1/c."]}, "run_times": {"this_property": ["r²SCAN+SOC single point with band energies, 2 runs (10 atoms, 4×4×4 k-mesh): 12 s (bands at 60 k-points) and 24 s (bands at 92 k-points) on 16 vCPUs (Intel Xeon).", "BoltzTraP2, band interpolation and Boltzmann transport (10 atoms, 5 bands, 128 irreducible k-points): 3 s on 4 vCPUs (AMD EPYC).", "BoltzTraP2, band interpolation and search for valleys (10 atoms, 5 bands, 128 irreducible k-points): 1 s on 4 vCPUs (AMD EPYC).", "Together these used 9.9 vCPU-minutes."]}}